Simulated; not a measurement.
{"fragment": "CH3N(CH)CH3", "formula": "C3H7N", "face": "δ-Ni₂Si(100)", "about": "Part of a network of reactions for the thermal atomic layer deposition of Ni2Si on itself. The slab was cut from the crystal at rev-vdW-DF2's lattice (a = 5.016, b = 3.715, c = 7.040 Å), and is 6.9 Å thick, with its lowest 44% of atoms held and Ni outermost. In rev-vdW-DF2 it had the lowest surface energy, by only 1 to 3%, of 57 endings of 9 low-index faces that aren't polar, each in its smallest cell, at chemical potentials midway between those of the film's equilibria with its two neighbouring solids. In rev-vdW-DF2's tests of this slab with Cl, CO and an adatom, a finer k-mesh than the energies' moved an energy of adsorption by up to 0.007 eV (0.5%), a wider cell (where the site was the same) by 0.009 eV (0.7%), and more held layers by 0.07 eV (5.0%), where the percentages are of those energies' mean size. The film is taken to be this form of the crystal, though it may grow in another, or be amorphous.", "method": "Plane-wave PAW DFT. rev-vdW-DF2 made the structures and vibrations, from starts that learned potentials proposed, and r²SCAN+rVV10, optB88-vdW and RPBE are single points on those structures. optB88-vdW is close kin to rev-vdW-DF2, so their agreement shows little, and RPBE has no dispersion, so it binds large fragments too weakly. A star marks what is adsorbed. Each fragment is alone in its cell on a clean face, where a film that grows is crowded and rough. Energies are electronic, with no zero-point energy unless they say so. The slab is Ni48Si24, with its lowest 32 atoms held, in a cell of 1.05 nm² by 25 Å, with a dipole correction. Its k-mesh is 2×2 shifted for structures and 3×3 for energies, which are extrapolated from a Gaussian smearing of 0.2 eV. Each energy had a search for lower electronic states. rev-vdW-DF2's also tested for a magnet, and the other methods have spin only where it found one. Free molecules and solids were relaxed in rev-vdW-DF2 too, in cells and meshes of their own, and each method has one cutoff for them and the slab. Atoms count as bonded within 1.22 times the sum of their covalent radii plus 0.1 Å, and hollows of different stacking aren't told apart. Wavenumbers are with the slab held still, so by the reduced mass the stretch of a bond to one of its atoms is too low, by up to about half where that atom is much the lighter.", "search": "The learned potential PET-MAD relaxed 112 starts, which were made by docking it at random sites. It then tried 64 changes to the lowest. Another learned potential relaxed 144 more starts. DFT relaxed 5 of the proposed structures.", "known_errors": ["Against 9 binding energies of H, O and small molecules on Ru, Rh and Ir, derived from measurements, the mean absolute error was 0.33 eV (29% of the mean size) in rev-vdW-DF2, 0.49 (43%) in r²SCAN+rVV10, 0.33 (29%) in optB88-vdW and 0.29 (25%) in RPBE. In rev-vdW-DF2, all of them were too strong. RPBE's error is mostly that of NH₃ and two alkanes, which it binds too weakly or not at all. In rev-vdW-DF2, 7 differences between them of over 0.2 eV (0.61 on average) were 25% off, and 100% had the right sign. So rev-vdW-DF2 missed our pass mark (0.2 eV and 25%, with differences under 50% off and 85% right in sign). Trends between faces are barely tested. No measured case had a halogen, a precursor or a large ligand, or was on Mo or a compound.", "A random 75 early fragments were searched again, about three times as hard and from another seed. In rev-vdW-DF2 that found a state over 0.1 eV lower (3% of a mean formation energy) in 6 of them, by at most 0.8 eV. The larger ones among them had had about 50 to 65 starts on PET-MAD, where later ones have 112."], "formation_energy_eV": {"reaction": "3 CH4(g) + NH3(g) → CH3N(CH)CH3* + 4 H2(g)", "rev-vdW-DF2": 2.63, "r²SCAN+rVV10": 2.94, "optB88-vdW": 2.57, "RPBE": 3.75, "range": "1.18 eV, 40% of their mean size (0.37 eV without RPBE)", "signs": "agree"}, "in_rev-vdW-DF2": {"bonded": "C to 1 Ni", "bonds_to_the_slab_Å": {"C1–Ni(s)": [1.85]}, "own_bonds_Å": {"C1–N3": 1.32, "N3–C4": 1.46, "N3–C8": 1.46}, "bader_charge_e": 0.11, "bader_charges_e": {"C1": 0.38, "N3": -1.12, "C4": 0.31, "C8": 0.33}, "work_function_eV": {"clean": 4.95, "with_it": 3.54}, "d_band_centre_of_the_bonded_atoms_when_clean_eV": -1.34, "largest_move_of_a_slab_atom_Å": 0.11, "wavenumbers_cm-1": "18 37 49 97 148 172 214 277 382 442 661 839 851 1013 1075 1115 1123 1151 1333 1382 1390 1418 1421 1436 1446 1522 2923 2938 2948 2994 2996 3026 3059", "poses_and_their_eV_above_it_on_the_structures_mesh": [["C to 1 Ni", 0.0], ["C to 2 Ni; N to 1 Ni", 0.06], ["C to 1 Ni and 1 Si; N to 1 Ni", 0.06]], "structure_Å": "C1 0.00 0.00 1.94; H2 1.01 -0.16 2.36; N3 -0.91 -0.10 2.89; C4 -2.34 0.03 2.63; H5 -2.49 0.60 1.71; H6 -2.80 -0.96 2.51; H7 -2.82 0.55 3.47; C8 -0.57 -0.45 4.27; H9 -0.92 0.34 4.95; H10 0.51 -0.57 4.37; H11 -1.07 -1.39 4.55; Ni(s) -0.11 0.26 0.11"}, "run_times": ["a search for a fragment's poses with the learned potential PET-MAD (83 atoms): 540 s on 16 vCPUs (AMD EPYC).", "relaxations with a learned potential, and not DFT (83 atoms): 23 s on one shared H100.", "rev-vdW-DF2 relaxation of a slab, 6 runs (72 to 83 atoms): 23 to 209 s each on 16 vCPUs (AMD EPYC, Intel Xeon).", "rev-vdW-DF2 single point on a slab, with a search for lower electronic states, 3 runs (72 to 83 atoms): 17 to 647 s each on 16 vCPUs (AMD EPYC, Intel Xeon).", "r²SCAN+rVV10 single point on a slab, with a search for lower electronic states, 2 runs (72 to 83 atoms): 100 to 131 s each on 16 vCPUs (AMD EPYC).", "optB88-vdW single point on a slab, with a search for lower electronic states, 2 runs (72 to 83 atoms): 37 to 64 s each on 16 vCPUs (AMD EPYC, Intel Xeon).", "RPBE single point on a slab, with a search for lower electronic states, 2 runs (72 to 83 atoms): 30 to 32 s each on 16 vCPUs (AMD EPYC).", "rev-vdW-DF2 force constants of an adsorbate by finite differences in the DFT code, 2 runs (83 atoms): 479 to 789 s each on 16 vCPUs (AMD EPYC, Intel Xeon)."]}